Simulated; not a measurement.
{"formula": "Y4PSe3", "space_group": "I4/mmm", "property": "Bader charges", "method": {"name": "r²SCAN, with Bader's analysis of the density", "program": "our DFT code", "known_error": "In our tests on over 100 crystals, our DFT code's and VASP's mean charges of an element differed by 0.01 e in the median, and by about 0.3 e at most, in perchlorates, where our DFT code's match a calculation with all the electrons."}, "notes": ["Sites are numbered by element in the order of the structure's list, and are given only where an element's atoms differ by 0.05 e or more.", "A Bader charge is not an oxidation state: in a salt it's usually smaller, and in an alloy it also counts how the atoms share the space.", "Our own script averages the atoms' charges, and gives any maximum of the density on a bond between two like atoms of a non-metal or metalloid to those atoms.", "Electrons between the atoms, as in an electride, count as an atom's unless the density has a maximum there."], "structure": {"cell": {"a": 5.728, "c": 11.54}, "sites": [["Y", "4c", 0, 0.5, 0], ["Y", "4e", 0, 0, 0.235], ["P", "2a", 0, 0, 0], ["Se", "2b", 0, 0, 0.5], ["Se", "4d", 0, 0.5, 0.25]], "relaxed_in": "r²SCAN", "starting_structure": "a calculated one, made by putting other elements into a structure from the Materials Project or the Crystallography Open Database and relaxing it with the learned potential PET-OMat"}, "values": {"mean_charges_e": {"Y": 1.73, "P": -2.13, "Se": -1.6}, "charges_of_unlike_sites_e": {"Se1": -1.56, "Se2": -1.62}, "mean_basin_volumes_Å3": {"Y": 15.9, "P": 31.8, "Se": 31.4}}, "ground_state": {"method": "r²SCAN", "program": "our DFT code", "energy_above_hull_meV_per_atom": 17, "magnetic_order": "none"}, "notes_on_the_results": {"notes": ["The remaining notes are on the crystal's structure and ground state.", "The crystal lies 17 meV per atom above another structure of this formula, one from Alexandria in space group Cmmm."]}, "run_times": {"this_property": ["Our DFT code, r²SCAN single point with Bader charges (8 atoms, 432 k-points): 20 s on 4 vCPUs (AMD EPYC)."]}}